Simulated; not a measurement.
{"material": "amorphous SiO₂/largely crystalline HfO₂ with an oxide layer of 50% Al and 50% Lu", "family": "dipole layers between amorphous silica and largely crystalline hafnia", "design": {"dopant": "Al", "codopant": "Lu", "share": 50}, "added_cations_1e14_per_cm2": {"Al": 3.63, "Lu": 3.63}, "method": "Learned potentials made this structure. NEP89 quenched the two films, and PET-MAD relaxed them, and then, with every mass set to 25 u, melted the middle of the stack at 5000 K, held it at 3200 K for 4.5 ps, cooled it to 1400 K in 9 ps and then to 100 K, and relaxed it. r²SCAN at 500 eV (PAW, Γ point, dipole correction) then relaxed it for up to 12 steps, towards 0.12 eV/Å. Atoms tagged 0 stayed where the potentials put them, and those tagged 2 moved as one body. The undoped stacks' and crystalline oxides' values were calculated beforehand in the DFT code, with the same PAW files. A threshold shift is the vacuum step of a blank, which is the same stack with a layer of HfO₂, less this stack's.", "check_against_measurements": "This method missed its check: for six elements, differences between mean shifts were 0.32 V off, where 0.25 was allowed and predicting no change gives 0.44. That supports a large change's direction, and not its size. The other quantities are unchecked. Measured with Al alone, in other stacks: +40 mV for each 10¹⁴/cm² (Suarez-Segovia et al., IEEE Electron Device Letters), and +0.12 V for 0.56 nm of its oxide (Zheng et al., IEEE Transactions on Electron Devices, 2022). No measured shift was compared for Lu.", "limits": "There is no silicon channel, gate metal or fixed charge, and the layer was put at the interface by hand. The potentials have no explicit long-range electrostatics. PET-MAD's energies favour large dipoles more than r²SCAN's do, so it probably exaggerates differences between layers. The slab's free faces can set its gap. The melt's height is fixed by an assumed volume for each oxide, which the added thickness mostly repeats.", "note": "This is one small glass. Its step scatters from glass to glass by 0.6 to 1.2 V, depending on the layer, so only the mean of many is a prediction. A state's shares are as the DFT code divides it among the atoms, and another division would give other shares.", "zero_of_the_shifts": "The blank only adds HfO₂ to HfO₂, which should shift nothing, yet its vacuum step lies 0.26 ± 0.05 V from that of the stack with no layer, for an unknown cause. So the zero of these shifts is unsure by about that much, and those from the blank were mostly more negative than the measured ones. This layer's mean shift is negative from the blank and positive from the stack with no layer, so the calculation doesn't show which way it moves a threshold.", "threshold_shift_of_all_cells_V": {"mean": -0.135, "standard_error": 0.084, "cells": 128, "mean_from_the_stack_with_no_layer": 0.13}, "r2SCAN": {"vacuum_step_hafnia_less_silica_eV": -1.714, "slab_gap_eV": 4.051, "highest_filled_state_shares": {"O": 0.94, "Si": 0.03, "Hf": 0.01, "Lu": 0.03, "Al": 0.01}, "lowest_empty_state_shares": {"O": 0.39, "Si": 0.0, "Hf": 0.6, "Lu": 0.0, "Al": 0.0}, "threshold_shift_V": 0.425, "largest_force_left_eV_per_angstrom": 0.088, "dopants": {"Al": {"effective_coordination_number": 4.15, "oxygen_bond_angstrom": 1.786, "share_of_its_oxygens_on_Si": 0.41, "share_of_its_oxygens_on_Hf": 0.59}, "Lu": {"effective_coordination_number": 5.85, "oxygen_bond_angstrom": 2.263, "share_of_its_oxygens_on_Si": 0.46, "share_of_its_oxygens_on_Hf": 0.67}}, "Si_O_Si_bridges": 39, "oxygens_on_one_Si": 18, "O_O_bonds": 0}, "structure_from_the_learned_potentials": {"cell_angstrom": [10.5, 10.5, 29.0], "elements": "O O O Si O Si Si Si Si O O O Si O O Si O O Si O Si O O Si O Si O Si O Si O O O O O Si O O Si O Si O O O O O O Si O O O O O O O Si O Si Si Si Si O Si O O O O O Si O O O O Hf O Hf Hf O O O O O O O O O Hf Hf O O O Hf O Hf O O O O Hf O Hf O O O Hf O Hf Hf O O O O Hf Hf Hf O Hf Hf O Hf O O O Hf Hf Hf O O O Hf O Hf O O O O O O O O Hf O O O O O O Lu Lu Lu Al O O O O Lu O Al O O O Al O Al", "tags": "10100111100101111100001100001000111111010101001000010001111010110101010022122122122221112121112222212211211121221221111211112212122111212111122211111111111111111111", "positions_angstrom": [[2.551, 5.307, 10.628], [8.64, 5.703, 7.728], [2.022, 9.708, 9.269], [5.654, 4.928, 6.918], [6.681, 10.021, 9.027], [5.328, 0.301, 8.695], [1.265, 3.024, 16.152], [1.938, 5.814, 12.081], [1.508, 4.768, 9.471], [6.353, 4.644, 8.364], [8.553, 8.902, 7.609], [0.441, 9.346, 12.168], [1.719, 0.686, 8.709], [7.711, 1.6, 13.744], [9.103, 4.22, 12.54], [7.554, 7.494, 11.716], [4.534, 0.855, 9.996], [8.911, 7.707, 12.558], [2.967, 1.622, 6.139], [2.766, 3.223, 5.828], [8.082, 9.222, 9.107], [2.188, 3.916, 8.197], [6.532, 9.918, 14.755], [4.23, 10.396, 11.285], [8.873, 7.211, 5.58], [7.969, 4.474, 8.574], [9.904, 9.843, 5.568], [2.728, 4.519, 6.782], [1.535, 2.656, 17.756], [0.227, 0.651, 6.109], [0.451, 7.987, 6.95], [4.494, 1.259, 5.646], [5.056, 2.199, 14.193], [7.75, 7.967, 10.154], [8.266, 4.333, 10.117], [3.356, 8.827, 8.991], [1.275, 1.465, 10.009], [6.627, 3.317, 11.97], [8.563, 2.838, 6.186], [0.66, 6.753, 11.662], [8.208, 5.837, 6.157], [9.158, 10.167, 9.934], [2.876, 1.287, 7.734], [0.151, 4.208, 15.917], [8.455, 3.114, 7.8], [5.592, 3.574, 6.052], [0.574, 7.634, 14.148], [9.53, 8.482, 6.396], [0.432, 0.506, 7.725], [6.58, 5.996, 6.11], [1.726, 0.815, 5.447], [4.083, 8.884, 10.499], [4.114, 5.325, 7.043], [0.811, 6.047, 8.736], [7.326, 1.817, 5.771], [7.709, 4.429, 11.632], [6.737, 7.34, 15.139], [6.035, 8.428, 14.183], [0.007, 7.87, 12.638], [1.43, 6.865, 7.484], [7.836, 0.376, 14.839], [1.761, 5.754, 6.333], [0.068, 3.657, 11.907], [0.369, 3.962, 10.326], [8.563, 4.352, 5.501], [2.854, 6.642, 13.089], [5.712, 1.647, 7.885], [4.402, 9.62, 8.015], [5.797, 2.002, 6.314], [7.146, 5.926, 11.801], [2.737, 7.598, 8.114], [9.898, 2.016, 5.805], [8.228, 2.915, 21.739], [9.702, 9.914, 23.124], [1.435, 9.925, 17.636], [9.704, 2.914, 23.124], [1.865, 8.164, 22.021], [3.902, 9.628, 18.42], [0.498, 4.662, 23.492], [2.978, 6.414, 21.736], [9.294, 10.465, 18.467], [5.699, 6.416, 21.542], [8.557, 1.165, 23.552], [3.306, 4.664, 23.55], [8.226, 6.417, 21.74], [1.512, 4.593, 19.943], [2.856, 0.889, 18.105], [0.046, 0.424, 11.138], [0.497, 8.165, 23.494], [2.053, 9.705, 14.647], [5.698, 9.914, 21.543], [4.606, 3.179, 15.858], [9.558, 4.625, 19.653], [0.296, 9.74, 19.452], [0.451, 2.913, 21.536], [5.746, 1.164, 23.499], [2.98, 2.914, 21.736], [8.557, 8.166, 23.553], [4.452, 2.913, 23.126], [2.658, 3.517, 15.561], [7.115, 1.165, 22.028], [3.305, 1.165, 23.549], [4.381, 4.63, 19.546], [7.89, 4.558, 15.96], [7.117, 4.665, 22.026], [8.019, 1.306, 16.189], [5.569, 6.235, 19.405], [0.356, 3.055, 19.441], [0.449, 9.913, 21.537], [6.954, 4.575, 19.81], [0.449, 6.415, 21.537], [8.558, 4.667, 23.552], [8.178, 4.566, 18.111], [7.113, 8.166, 22.029], [1.867, 4.662, 22.021], [1.353, 1.12, 19.829], [0.18, 6.319, 19.453], [2.679, 7.965, 17.882], [6.866, 10.043, 17.822], [4.449, 9.914, 23.127], [1.687, 8.168, 19.819], [2.382, 7.466, 15.971], [5.128, 4.99, 15.513], [0.383, 9.98, 15.645], [1.866, 1.164, 22.02], [9.702, 6.415, 23.124], [8.986, 2.652, 18.241], [5.746, 4.663, 23.496], [1.402, 6.376, 17.932], [4.45, 6.413, 23.126], [5.701, 2.913, 21.542], [5.65, 10.034, 19.358], [9.339, 6.196, 17.754], [3.69, 1.205, 16.367], [3.304, 8.164, 23.548], [9.958, 8.446, 16.572], [0.497, 1.165, 23.492], [4.276, 1.369, 19.441], [9.589, 8.084, 19.604], [6.923, 1.249, 19.741], [5.434, 3.016, 19.448], [2.977, 9.914, 21.737], [8.226, 9.915, 21.74], [5.745, 8.164, 23.501], [10.373, 2.08, 12.242], [0.452, 1.69, 15.58], [1.236, 4.442, 12.735], [0.35, 6.494, 16.075], [3.881, 0.29, 14.203], [9.002, 3.015, 15.033], [7.983, 1.074, 18.054], [6.431, 8.258, 12.61], [2.986, 0.21, 12.236], [5.466, 0.361, 12.315], [4.408, 8.625, 14.287], [8.249, 8.267, 17.942], [6.588, 8.184, 19.811], [6.554, 5.807, 15.943], [5.906, 3.04, 17.519], [4.287, 7.059, 18.27], [6.784, 6.199, 17.715], [2.632, 7.941, 14.298], [9.24, 10.16, 14.542], [6.188, 1.907, 12.863]]}, "structure_after_r2SCAN": {"cell_angstrom": [10.5, 10.5, 29.0], "elements": "O O O Si O Si Si Si Si O O O Si O O Si O O Si O Si O O Si O Si O Si O Si O O O O O Si O O Si O Si O O O O O O Si O O O O O O O Si O Si Si Si Si O Si O O O O O Si O O O O Hf O Hf Hf O O O O O O O O O Hf Hf O O O Hf O Hf O O O O Hf O Hf O O O Hf O Hf Hf O O O O Hf Hf Hf O Hf Hf O Hf O O O Hf Hf Hf O O O Hf O Hf O O O O O O O O Hf O O O O O O Lu Lu Lu Al O O O O Lu O Al O O O Al O Al", "tags": "10100111100101111100001100001000111111010101001000010001111010110101010022122122122221112121112222212211211121221221111211112212122111212111122211111111111111111111", "positions_angstrom": [[2.685, 5.197, 10.506], [8.64, 5.703, 7.728], [2.102, 9.726, 9.24], [5.654, 4.928, 6.918], [6.681, 10.021, 9.027], [5.329, 0.281, 8.649], [1.497, 2.409, 15.777], [2.151, 5.832, 11.909], [1.534, 4.763, 9.432], [6.353, 4.644, 8.364], [8.553, 8.902, 7.609], [0.437, 9.416, 12.117], [1.719, 0.686, 8.709], [8.052, 1.044, 13.318], [9.184, 4.275, 12.495], [7.681, 7.319, 11.546], [4.496, 0.794, 9.944], [9.136, 7.418, 12.218], [2.967, 1.622, 6.139], [2.766, 3.223, 5.828], [8.082, 9.222, 9.107], [2.188, 3.916, 8.197], [6.661, 9.624, 14.609], [4.367, 10.242, 11.193], [8.873, 7.211, 5.58], [7.969, 4.474, 8.574], [9.904, 9.843, 5.568], [2.728, 4.519, 6.782], [1.744, 2.048, 17.383], [0.227, 0.651, 6.109], [0.451, 7.987, 6.95], [4.494, 1.259, 5.646], [5.467, 1.82, 14.05], [7.77, 7.879, 10.021], [8.363, 4.266, 10.08], [3.403, 8.822, 8.919], [1.194, 1.398, 10.042], [6.862, 3.092, 11.918], [8.563, 2.838, 6.186], [1.039, 6.927, 11.435], [8.208, 5.837, 6.157], [9.107, 10.178, 9.976], [2.876, 1.287, 7.734], [0.41, 3.626, 15.564], [8.455, 3.114, 7.8], [5.592, 3.574, 6.052], [0.665, 7.537, 13.954], [9.53, 8.482, 6.396], [0.432, 0.506, 7.725], [6.58, 5.996, 6.11], [1.726, 0.815, 5.447], [4.183, 8.772, 10.379], [4.114, 5.325, 7.043], [0.811, 6.047, 8.736], [7.326, 1.817, 5.771], [7.791, 4.332, 11.582], [7.097, 6.981, 14.99], [6.321, 8.082, 14.102], [0.166, 7.849, 12.435], [1.43, 6.865, 7.484], [8.05, -0.045, 14.571], [1.761, 5.754, 6.333], [0.163, 3.757, 11.919], [0.432, 3.957, 10.334], [8.563, 4.352, 5.501], [3.196, 6.504, 12.871], [5.712, 1.647, 7.885], [4.43, 9.615, 7.919], [5.797, 2.002, 6.314], [7.137, 5.791, 11.684], [2.737, 7.598, 8.114], [9.898, 2.016, 5.805], [8.407, 2.29, 21.342], [9.881, 9.289, 22.726], [1.668, 9.333, 17.294], [9.883, 2.289, 22.726], [2.044, 7.539, 21.623], [4.119, 9.036, 18.038], [0.677, 4.037, 23.094], [3.157, 5.789, 21.339], [9.527, 9.933, 18.079], [5.878, 5.791, 21.145], [8.736, 0.54, 23.155], [3.485, 4.039, 23.153], [8.405, 5.792, 21.343], [1.688, 3.978, 19.549], [3.069, 0.306, 17.802], [-0.089, 0.507, 11.199], [0.676, 7.54, 23.097], [2.442, 9.306, 14.556], [5.877, 9.289, 21.145], [4.858, 2.81, 15.611], [9.73, 4.025, 19.277], [0.47, 9.12, 19.048], [0.63, 2.288, 21.138], [5.925, 0.539, 23.102], [3.159, 2.289, 21.338], [8.736, 7.541, 23.155], [4.631, 2.288, 22.729], [2.894, 2.899, 15.168], [7.294, 0.54, 21.63], [3.484, 0.54, 23.152], [4.566, 4.004, 19.089], [8.138, 4.088, 15.534], [7.296, 4.04, 21.629], [8.218, 0.942, 15.848], [5.753, 5.622, 19.018], [0.533, 2.441, 19.054], [0.628, 9.288, 21.14], [7.141, 3.975, 19.457], [0.628, 5.79, 21.14], [8.737, 4.042, 23.154], [8.35, 3.93, 17.731], [7.292, 7.541, 21.632], [2.046, 4.038, 21.623], [1.569, 0.507, 19.46], [0.358, 5.697, 19.052], [2.869, 7.372, 17.554], [7.1, 9.471, 17.425], [4.628, 9.289, 22.73], [1.881, 7.547, 19.441], [2.546, 6.894, 15.646], [5.358, 4.613, 15.186], [0.603, 9.341, 15.329], [2.045, 0.54, 21.622], [9.881, 5.79, 22.726], [9.203, 2.058, 17.925], [5.926, 4.039, 23.099], [1.611, 5.746, 17.553], [4.629, 5.788, 22.729], [5.88, 2.288, 21.144], [5.871, 9.427, 18.951], [9.542, 5.564, 17.356], [4.063, 0.812, 16.202], [3.483, 7.539, 23.151], [10.226, 7.844, 16.365], [0.676, 0.54, 23.094], [4.5, 0.76, 19.115], [9.768, 7.476, 19.219], [7.138, 0.65, 19.345], [5.649, 2.414, 19.077], [3.156, 9.29, 21.339], [8.405, 9.29, 21.342], [5.924, 7.539, 23.104], [10.496, 2.202, 12.404], [0.67, 1.096, 15.208], [1.293, 4.626, 12.7], [0.555, 5.915, 15.704], [4.259, -0.088, 14.153], [9.292, 2.561, 14.578], [8.196, 0.514, 17.681], [6.671, 8.092, 12.528], [3.238, -0.0, 12.274], [5.738, 0.089, 12.048], [4.724, 8.202, 14.285], [8.423, 7.62, 17.546], [6.779, 7.58, 19.419], [6.839, 5.341, 15.597], [6.288, 2.627, 17.191], [4.497, 6.482, 17.891], [7.005, 5.626, 17.38], [3.029, 7.639, 14.166], [9.336, 9.549, 14.392], [6.474, 1.569, 12.635]]}, "run_times": ["melt and quench of 2 cells with the learned potential PET-MAD, 64 runs (164 atoms): 1,995 to 9,779 s each on 4 vCPUs (AMD EPYC, Intel Xeon).", "r²SCAN relaxation, 128 runs (164 atoms): 112 to 1,323 s each on 16 vCPUs (AMD EPYC, Intel Xeon).", "HSE06 single point, 4 runs (164 atoms): 465 to 847 s each on 16 vCPUs (AMD EPYC, Intel Xeon)."]}